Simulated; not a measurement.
{"formula": "NbBr2Cl2", "space_group": "Immm", "property": "Bader charges", "method": {"name": "r²SCAN+rVV10, with Bader's analysis of the density", "program": "our DFT code", "known_error": "In our tests on over 100 crystals, our DFT code's and VASP's mean charges of an element differed by 0.01 e in the median, and by about 0.3 e at most, in perchlorates, where our DFT code's match a calculation with all the electrons."}, "notes": ["Sites are numbered by element in the order of the structure's list, and are given only where an element's atoms differ by 0.05 e or more.", "A Bader charge is not an oxidation state: in a salt it's usually smaller, and in an alloy it also counts how the atoms share the space.", "Our own script averages the atoms' charges, and gives any maximum of the density on a bond between two like atoms of a non-metal or metalloid to those atoms.", "The remaining notes are on the crystal's structure and ground state.", "The gap of a halide in r²SCAN+rVV10 is typically 25 to 35% too narrow, by our tests."], "structure": {"cell": {"a": 7.076, "b": 8.091, "c": 9.304}, "sites": [["Nb", "4e", 0.2158, 0, 0], ["Br", "4i", 0, 0, 0.2216], ["Br", "4j", 0.5, 0, 0.1925], ["Cl", "8n", 0.2407, 0.2849, 0]], "relaxed_in": "r²SCAN+rVV10", "starting_structure": "a calculated one from the Open Quantum Materials Database"}, "values": {"mean_charges_e": {"Nb": 1.97, "Br": -0.46, "Cl": -0.52}, "charges_of_unlike_sites_e": {"Br1": -0.42, "Br2": -0.5}, "mean_basin_volumes_Å3": {"Nb": 12.6, "Br": 31.4, "Cl": 28.9}}, "ground_state": {"method": "r²SCAN+rVV10", "program": "our DFT code", "energy_above_hull_meV_per_atom": 0, "magnetic_order": "none"}, "notes_on_the_results": {"notes": ["The remaining notes are on the crystal's structure and ground state.", "The crystal's relaxation began in space group C2/m with 10 atoms in the primitive cell, and ended within 0.03 Å of the higher symmetry of space group Immm."]}, "run_times": {"this_property": ["Our DFT code, r²SCAN+rVV10 single point with Bader charges (10 atoms, 144 k-points): 13 s on 16 vCPUs (Intel Xeon)."]}}